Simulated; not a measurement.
{"formula": "Ti3RuO8", "space_group": "Immm", "property": "core-level shift in X-ray photoemission", "of": {"line": "Ti 2p", "reference": "titanium, in space group 194"}, "method": {"name": "r²SCAN without spin–orbit coupling, with a core electron lifted to the Fermi level on one atom in a supercell of 48 atoms, and the valence electrons relaxed (ΔSCF). Our own script subtracts the reference crystal's result", "program": "VASP 6.6.1", "known_error": "Our only tests on magnets were ten lines of Fe, Co, Ni, NiO, Co₃Sn₂S₂, CuBi₂O₄ and VN (to which r²SCAN gives moments), of which divalent Cu's lay 1.5 eV below the measured one, and the others from 0.7 below to 0.4 above, while in ionic oxides without moments most lines were about 1 eV too high."}, "notes": ["A positive shift is a higher binding energy than the reference's. The initial-state part is from the level's depth in the ground state, and the screening part is positive where the hole is screened less well than in the reference. Satellites, vibrations and surfaces are left out.", "The level's depth is from the crystal's own cell, and the screening part from two runs of the supercell with the same settings, with the hole and without. There the hole's atom is a species of its own, and the others may have softer PAW files.", "The reference was calculated at its measured structure.", "The remaining notes are on the crystal's structure and ground state.", "Without a U, r²SCAN can turn an insulating oxide or halide with moments into a metal.", "r²SCAN can give a metal moments that are too large, or that the real one lacks, and can choose the wrong order."], "caution": "Some of these results are doubtful; see the notes after them.", "structure": {"cell": {"a": 5.95, "b": 6.478, "c": 6.536}, "sites": [["Ti", "2a", 0, 0, 0], ["Ti", "4f", 0.2461, 0.5, 0], ["Ru", "2b", 0, 0.5, 0.5], ["O", "4g", 0, 0.3064, 0], ["O", "4h", 0, 0.1983, 0.5], ["O", "8m", 0.2426, 0, 0.1994]], "relaxed_in": "r²SCAN", "starting_structure": "an ordered model of a disordered alloy, made by putting other elements into a structure from the Materials Project or the Crystallography Open Database and relaxing it with the learned potential PET-OMat"}, "values": {"binding_energy_shift_eV": null, "counted_from": "the Fermi level", "reference_counted_from": "the Fermi level"}, "ground_state": {"method": "r²SCAN", "program": "our DFT code", "energy_above_hull_meV_per_atom": 46, "magnetic_order": "antiferromagnetic"}, "notes_on_the_results": {"notes": ["A magnetic oxide or halide that has no gap here may be a false metal, whose orbitals can rearrange throughout the supercell once the hole lowers the symmetry, and so make the hole too cheap. In a cell of 24 atoms a hole's cost differs by 0.31 eV, for that reason or another, so these numbers aren't counted as this crystal's values.", "These are the figures that aren't counted. Ti1: 455.81 eV, which is 2.01 higher than in titanium: +1.75 from the level's depth in the ground state, and +0.26 from the screening of the hole. Ti2: 456.00 eV, which is 2.20 higher than in titanium: +1.81 from the level's depth in the ground state, and +0.39 from the screening of the hole. Their mean over the atoms is 455.94 eV, which is 2.14 higher than in titanium: +1.79 from the level's depth in the ground state, and +0.34 from the screening of the hole.", "The spins were started in the crystal's antiferromagnetic order. The reference, titanium, is calculated with no moments allowed, so any shift includes what the moments themselves do. The hole changes its atom's valence moment from 0.0 to 1.0 μB at Ti1. A real line then has satellites, and this is the energy of its best screened part.", "The remaining notes are on the crystal's structure and ground state.", "The ground state leaves out spin–orbit coupling, which is strong on Ru, and can change or remove the moments, and with them the order and any gap."]}, "run_times": {"this_property": ["VASP, r²SCAN ground state with its core levels, 2 runs: 37 s (2 atoms, 6,776 k-points) and 21 min (24 atoms, 360 k-points, spin-polarised) on 16 vCPUs (AMD EPYC).", "VASP, r²SCAN ΔSCF core-level binding energy from a ground state and a core-hole run, 5 runs: from 7.9 min (24 atoms, 96 k-points, spin-polarised) to 34 min (48 atoms, 4×4×4 k-mesh, spin-polarised) on 16 vCPUs, summing to 89 min.", "Together these used 29 vCPU-hours.", "Its runs, timed or not, include those on its reference."]}}